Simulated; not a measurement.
{"material": "amorphous Bi₆₈Nb₂₀Ti₁₂ oxide", "family": "optical oxide films and glasses", "design": {"base": "Bi", "second": "Nb", "second_percent": 20, "third": "Ti", "third_percent": 12, "fourth": null, "fourth_percent": 0}, "nominal_atomic_percent": {"Bi": 24.64, "Nb": 7.25, "O": 63.77, "Ti": 4.35}, "method": "One cell of this glass, which learned potentials quenched from the melt and DFT then relaxed. One cell's values scatter about the glass's. Springs kept the hot anions from pairing. So fast a quench leaves more disorder than a real glass has, and the composition may really crystallise or unmix. VASP then calculated the cells in r²SCAN+rVV10 at one k-point, without spin. A cell counts as relaxed if no force is over 0.15 eV/Å. A learned potential proposes how the ions follow a strain or a field, and directions in which it slides are pinned. That can leave one cell's modulus a fifth too high. The moduli are Voigt's averages, an upper bound. Neighbours are counted within 1.32 times the cation's usual distance to its three nearest anions, and their means are over the cations. The mean bond length averages each kind of bond's median. The formation energy is from the elements' crystals and molecules, whose runs had their own cutoff and k-meshes, with no correction. The electrons' responses are plain r²SCAN's. The spectrum is of independent electrons on a finer mesh, with the empty bands raised by HSE06's shift. Tauc's line is fitted where α is 30,000 to 200,000 per cm, and no gap is given where it ends well below the cells' lowest transitions. The index is at 633 nm, from ε∞ in a finite field, with that spectrum's dispersion.", "check_against_measurements": {"summary": "Against measurements on dense films and bulk glasses of oxides and oxynitrides, this method's mean error, and its root-mean-square error in a change, were: density 1% low and 5% (45 cases); Young's modulus 18% low and 21% (29 cases); index 1% high and 3% (34 cases); dielectric constant κ 3% low and 37% (76 cases); Tauc gap 13% low and 23% (31 cases, and 1 with no value). Over amorphous materials of all sorts, they were 1% high and 2% for 50 bond lengths, and 1% high and 13% for 53 coordination numbers. No formation energy or thermal conductivity was compared.", "properties": {"density": {"bar": "met", "least_change_taken_as_resolved": "12%"}, "Young's modulus": {"bar": "missed, with an error in a change of 21% (23% among films), against a bar of 11% and 64% for predicting no change", "least_change_taken_as_resolved": "26%"}, "refractive index": {"bar": "missed, with an error in a change of 4.1% among films, against a bar of 3.5% and 19% for predicting no change", "least_change_taken_as_resolved": "7%"}, "dielectric constant κ": {"bar": "missed, with an error in a change of 37% (45% among films), against a bar of 15% and 90% for predicting no change", "least_change_taken_as_resolved": "57%"}, "Tauc gap": {"bar": "missed, with an error in a change of 23%, against a bar of 9% and 39% for predicting no change", "least_change_taken_as_resolved": "26%"}, "mean bond length": {"bar": "missed, with an error in a change of 2.7% among films, against a bar of 2% and 22% for predicting no change", "least_change_taken_as_resolved": "4%"}, "mean coordination number": {"bar": "missed, with an error in a change of 13% (15% among films), against a bar of 10% and 69% for predicting no change", "least_change_taken_as_resolved": "17%"}}}, "atoms_in_the_cell": {"Bi": 25, "Nb": 7, "O": 65, "Ti": 5}, "density_g_per_cm3": 7.279, "youngs_modulus_gpa": 54.121, "mean_coordination": 5.459, "mean_bond_length_angstrom": 2.194, "formation_energy_ev_per_atom": -1.993, "bulk_modulus_gpa": 41.898, "shear_modulus_gpa": 21.064, "hse06_gap_between_levels_at_gamma_ev": 3.417, "failures": ["It gave no response to a field. Its Born charges missed their sum rule by over 0.1 e an atom, as a stalled run's can, and it is left out."], "structure_from_the_learned_potential": {"cubic_cell_side_angstrom": 11.871, "positions_angstrom": {"Bi": [[10.006, 1.809, 10.468], [6.687, 4.893, 2.458], [6.906, 3.22, 11.243], [0.805, 8.673, 0.432], [11.694, 5.262, 10.106], [11.137, 8.438, 7.69], [3.254, 4.461, 3.725], [4.09, 3.983, 7.938], [9.782, 5.9, 0.943], [9.289, 7.235, 4.509], [5.442, 10.401, 10.045], [3.987, 8.118, 2.238], [6.581, 10.088, 6.243], [2.806, 4.458, 11.815], [8.301, 3.984, 8.072], [9.489, 0.27, 6.93], [0.391, 3.019, 1.919], [9.502, 10.785, 3.716], [3.404, 1.134, 5.755], [2.699, 7.331, 9.266], [4.214, 1.528, 2.285], [9.118, 9.693, 10.653], [4.418, 6.926, 5.889], [0.562, 2.059, 7.623], [0.637, 5.477, 6.422]], "Nb": [[2.423, 1.207, 10.838], [7.065, 1.87, 4.973], [2.702, 10.332, 7.483], [11.424, 11.786, 1.091], [8.32, 1.681, 1.94], [7.274, 7.609, 8.478], [9.935, 3.565, 4.444]], "O": [[3.776, 7.097, 0.417], [2.563, 2.015, 0.693], [4.104, 10.939, 6.234], [6.048, 0.362, 9.295], [8.756, 10.167, 5.987], [11.077, 4.941, 2.554], [9.115, 7.845, 8.493], [0.373, 6.939, 8.626], [0.725, 3.925, 11.721], [2.268, 3.154, 6.954], [4.524, 6.515, 3.444], [6.475, 3.166, 8.926], [6.877, 2.986, 6.431], [8.059, 3.695, 1.257], [9.249, 2.329, 5.65], [4.647, 1.866, 7.365], [4.773, 3.59, 2.187], [3.711, 11.822, 10.702], [6.909, 9.748, 8.32], [11.29, 9.873, 1.426], [1.912, 5.544, 10.138], [11.072, 7.439, 3.471], [10.827, 11.27, 8.417], [1.433, 5.978, 4.445], [8.982, 5.15, 4.76], [6.585, 1.317, 1.741], [4.11, 9.556, 8.594], [8.155, 9.346, 3.084], [3.114, 2.728, 10.032], [8.086, 0.502, 3.879], [1.77, 7.862, 2.333], [10.814, 6.879, 6.237], [6.38, 7.678, 6.726], [1.593, 10.335, 9.119], [4.517, 6.262, 9.957], [0.991, 11.542, 11.611], [10.072, 2.48, 2.912], [1.851, 8.935, 6.749], [11.331, 9.254, 10.339], [9.127, 7.989, 0.206], [7.175, 5.777, 8.45], [8.35, 1.577, 11.761], [8.422, 6.663, 2.402], [8.489, 1.487, 8.41], [2.699, 2.323, 3.571], [9.49, 0.055, 1.804], [11.64, 3.927, 8.486], [0.444, 0.504, 2.507], [4.751, 4.898, 5.987], [0.834, 1.16, 9.587], [10.304, 11.554, 11.021], [3.032, 6.271, 7.487], [7.056, 0.399, 6.492], [6.089, 7.972, 1.125], [6.259, 5.354, 0.239], [11.768, 6.822, 0.79], [6.607, 7.906, 10.235], [11.082, 1.823, 0.483], [11.579, 3.791, 5.265], [5.341, 1.508, 4.394], [1.983, 4.957, 2.044], [1.852, 0.193, 7.067], [8.681, 3.906, 10.272], [7.654, 3.045, 3.595], [7.683, 10.134, 0.365]], "Ti": [[0.59, 6.443, 2.844], [0.088, 11.006, 9.847], [5.458, 6.824, 11.41], [7.772, 8.66, 1.373], [6.411, 1.508, 8.02]]}}, "structure_relaxed_by_dft": {"cubic_cell_side_angstrom": 11.774, "positions_angstrom": {"Bi": [[9.934, 1.83, 10.344], [6.618, 4.898, 2.463], [6.838, 3.175, 11.177], [0.756, 8.573, 0.394], [11.551, 5.252, 10.07], [11.09, 8.43, 7.604], [3.226, 4.442, 3.728], [4.126, 4.029, 7.923], [9.678, 5.751, 0.996], [9.174, 7.199, 4.526], [5.4, 10.277, 9.933], [3.953, 8.106, 2.167], [6.519, 10.011, 6.094], [2.788, 4.418, 11.736], [8.275, 3.968, 7.962], [9.391, 0.275, 6.835], [0.425, 2.956, 1.955], [9.506, 10.652, 3.671], [3.37, 1.189, 5.719], [2.675, 7.298, 9.231], [4.218, 1.497, 2.281], [9.036, 9.598, 10.529], [4.342, 6.94, 5.799], [0.526, 2.074, 7.507], [0.682, 5.458, 6.447]], "Nb": [[2.407, 1.225, 10.723], [7.042, 1.873, 4.941], [2.64, 10.211, 7.318], [11.348, 11.683, 1.067], [8.299, 1.664, 1.931], [7.213, 7.563, 8.34], [9.892, 3.579, 4.419]], "O": [[3.704, 7.075, 0.33], [2.536, 2.004, 0.692], [4.04, 10.831, 6.086], [6.144, 0.382, 9.35], [8.709, 10.021, 5.887], [10.931, 4.854, 2.667], [9.05, 7.795, 8.436], [0.412, 6.91, 8.562], [0.68, 3.86, 11.628], [2.267, 3.141, 6.916], [4.495, 6.502, 3.417], [6.41, 3.184, 8.886], [6.834, 2.982, 6.421], [8.05, 3.696, 1.265], [9.188, 2.318, 5.63], [4.625, 1.798, 7.39], [4.707, 3.582, 2.151], [3.69, 11.746, 10.543], [6.827, 9.685, 8.198], [11.126, 9.766, 1.408], [1.871, 5.504, 10.084], [10.946, 7.423, 3.428], [10.713, 11.167, 8.349], [1.455, 5.972, 4.446], [8.879, 5.102, 4.816], [6.522, 1.387, 1.79], [4.06, 9.441, 8.423], [8.103, 9.237, 3.062], [3.097, 2.764, 9.937], [8.056, 0.494, 3.886], [1.749, 7.843, 2.346], [10.739, 6.822, 6.194], [6.364, 7.662, 6.554], [1.555, 10.135, 8.996], [4.484, 6.063, 9.866], [1.023, 11.411, 11.507], [9.979, 2.406, 2.924], [1.757, 8.812, 6.586], [11.226, 9.134, 10.248], [9.027, 7.889, 0.187], [7.053, 5.744, 8.294], [8.301, 1.548, 11.68], [8.312, 6.578, 2.424], [8.486, 1.554, 8.359], [2.66, 2.293, 3.566], [9.401, 0.001, 1.777], [11.477, 3.911, 8.418], [0.451, 0.457, 2.524], [4.715, 4.896, 5.893], [0.825, 1.136, 9.485], [10.239, 11.444, 10.916], [3.02, 6.206, 7.45], [7.043, 0.397, 6.489], [6.028, 7.841, 1.128], [6.239, 5.296, 0.227], [11.695, 6.683, 0.805], [6.493, 7.853, 10.097], [10.982, 1.788, 0.52], [11.525, 3.728, 5.282], [5.297, 1.503, 4.379], [1.924, 4.945, 2.047], [1.782, 0.16, 6.976], [8.643, 3.876, 10.204], [7.61, 3.077, 3.605], [7.513, 10.031, 0.327]], "Ti": [[0.59, 6.43, 2.856], [0.111, 10.917, 9.742], [5.419, 6.737, 11.272], [7.705, 8.579, 1.343], [6.368, 1.506, 8.02]]}}, "run_times": ["melt and quench on the learned potential PET-MAD-S 1.6 (with VASP's single points, to correct its pressure), 6 runs (99 to 102 atoms): 6,153 to 12,110 s each on 4 vCPUs (AMD EPYC).", "r²SCAN+rVV10 relaxation in VASP, 6 runs (99 to 102 atoms): 1,040 to 12,000 s each on 16 vCPUs (AMD EPYC, Intel Xeon).", "r²SCAN response to a field in VASP, 2 runs (99 to 102 atoms): 4,241 to 6,621 s each on 16 vCPUs (AMD EPYC).", "a step, with no result, 2 runs: 3,727 to 5,957 s each on 16 vCPUs (AMD EPYC, Intel Xeon).", "r²SCAN+rVV10 elastic constants in VASP, 5 runs (99 to 102 atoms): 1,449 to 3,198 s each on 16 vCPUs (AMD EPYC, Intel Xeon).", "HSE06 levels in VASP, 3 runs (99 to 102 atoms): 251 to 391 s each on 16 vCPUs (AMD EPYC, Intel Xeon).", "r²SCAN optical spectrum in VASP, 3 runs (99 to 102 atoms): 1,018 to 1,877 s each on 16 vCPUs (AMD EPYC).", "r²SCAN response to a field in VASP, with no result: 3,848 s on 16 vCPUs (Intel Xeon)."]}